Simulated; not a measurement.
{"film": "amorphous In–Ga–Zn oxide (In:Ga:Zn = 1:4:1)", "defect": "one H in an oxygen vacancy", "series": "Single H atoms in oxygen vacancies in amorphous In–Ga–Zn oxide (In:Ga:Zn = 1:4:1), from site to site", "method": "Plane-wave PAW DFT in our DFT code, at the one k-point (¼, ¼, ¼) and at the film's own fixed lattice. r²SCAN found the structures, with the middle of a smooth cutoff at 330 eV in the searches and then at 540 eV. HSE06, DD-PBE0 and HISS are single points at those structures, at 510 eV. DD-PBE0 has 1/ε∞ = 0.294 of exact exchange, by the film's calculated ε∞, and HISS is a double range-separated hybrid. An even number of electrons was relaxed without spin, and then tested for a lower magnetic state in r²SCAN, but in the hybrids only at saddles with a narrow gap. \"HSE06, relaxed\" is no single point, but has each structure converged again in HSE06. At each charge DFT relaxed starting structures about the site, and for a full shell that stayed there a learned potential proposed more. The lowest form at the site was taken, which needn't be the lowest in the cell. Where hops were searched, it then settled, step by step, into any lower minimum that it reaches with its electrons kept, either over less than 0.2 eV or, if that minimum is no hop away, by a way no higher than its lowest hop. Values are for the settled form unless they say otherwise. Only forms with the H on metal were searched, and a hydroxyl beside trapped electrons may lie lower. Further electrons count as the defect's if a metal within 4.2 Å of the H has a good share of them, so their trap may be a new bond beside it. Some starts at −1 moved metals or an O by 1 to 3 Å to make room for one, and how fast such a form arises is unknown. The learned potential followed up only the first round of those starts, and only where that gave a new or lower form. A formation energy has the Fermi level at the conduction edge, counts O from ½O₂ and H from ½H₂ at rest, and has Kumagai and Oba's correction for a charge's images. A level (q/q′) is the Fermi level at which those charges tie. Levels are counted from the same method's conduction edge in the perfect cell, with its atoms at rest, so a negative one is in the gap and a positive one in the band. That edge is at Γ, from a 2×2×2 mesh. Electrons that spread over more than a quarter of the atoms are the band's, and give no value. Atoms' shares and charges, lengths and harmonic wavenumbers are r²SCAN's. A free energy adds the ideal gas and three modes for each atom that comes or goes, and no other change in the film's vibrations or edges. To see whether the glass itself had relaxed, each full shell's form was undone, with any missing O put back in the best of up to 25 holes. A form one hop away wasn't, and may include such a gain. It's the end of one of the lowest few hops, and others may end lower. In, Ga and Zn count as bonded to O within 2.65, 2.35 and 2.5 Å, and to H within 2.45, 2.2 and 2.25. A bond to O is broken or made if it passes that by 0.15 Å on both sides. Coordinates are in Å from the O, the vacant site, the H or the middle of two H.", "film's_making": "The film is modelled by 8 cubic, periodic and stoichiometric cells of 174 atoms, with no surface and no hydrogen of their own. A learned potential cooled each from a melt, at 10 K/ps from 1,900 to 700 K, at no pressure. r²SCAN relaxed the cells to zero pressure, though a cube keeps a shear stress of about 1 GPa, and aged them: it put a vacancy (neutral, and +2) or a proton at each O, or a hydride beside each metal atom, relaxed, undid that and relaxed again, and kept any form that was over 0.04 eV lower with no O–O or metal–metal bond. A wider search can still find lower ones. A sputtered or ALD film isn't made so, and its structure may differ.", "known_errors": "At 34 sites r²SCAN's search was repeated with twice the effort and another seed. Of their 60 forms, 49 kept their energy within 0.05 eV. Seven came out lower, by up to 0.4 eV (about 30% of r²SCAN's gap), and four higher, by up to 0.75. Forms in five compositions were relaxed again in cells eight times as large, in r²SCAN at the lower cutoff and with no new search. Some bare vacancies then gave their electrons to the band, and fell by 0.4 to 1.5 eV (30% of r²SCAN's gap or more), so the small cell can hold forms that a film wouldn't. They were all three neutral ones whose filled level lay within 0.3 eV of the conduction edge, three of 13 from there to 0.7, and seven of nine at +1 within 0.6, but none of 13 deeper forms. With electrons kept at the defect, 39 levels moved by 0.05 eV (root mean square; 4% of that gap), and 81 formation energies by 0.06, but 20 others, in which more than five atoms move over 0.5 Å, by 0.18 (15%). At the same structures, 16 r²SCAN levels differed in VASP by 0.04 eV, and 40 formation energies by 0.07 (root mean squares; 3 and 5% of the gap). From each method's conduction edge, 29 levels lay on average 0.57 eV higher in r²SCAN than in the RPA with G₀W₀'s edge, and 0.40 higher in HSE06 (19 and 14% of G₀W₀'s gap). DD-PBE0's and HISS's differed from the RPA's by 2 and 5% of it (root mean squares), though their gaps are 17% wider. Those tests were made before starts that rearrange the film were added at −1. With about twice the starts, that form's energy then stayed within 0.05 eV at 11 of 16 sites, fell at two, by up to 0.7 eV (about half of r²SCAN's gap), and rose at three, by up to 0.5. In cells eight times as large, 20 forms with two electrons trapped beside one H were relaxed again too. Five of the nine whose filled level lay over r²SCAN's conduction edge or within 0.3 eV of it gave them to the band, but none of 11 deeper ones. With their electrons kept, their levels moved by 0.05 eV (root mean square; 3% of r²SCAN's gap). ", "lab_check": "We found no measured thermodynamic level or formation energy of this defect in an amorphous film, so those and their trends with composition are unchecked. In crystalline ZnO, r²SCAN makes H on an O site a shallow donor, as is observed. Five of hydrogen's harmonic wavenumbers in crystalline ZnO and In₂O₃ were 5.3% from measured ones in r²SCAN (root mean square, with the stretches' anharmonicity taken out), which just misses our bar of 5%. This defect's two were 8% low and 5% high. HSE06's gap of amorphous InGaZnO₄ is 21% under measured ones, and DD-PBE0's and HISS's are 8 to 9% over.", "cell": {"atoms": "In12 Ga48 Zn12 O102", "side_Å": 12.87, "film's_density_g/cm³": 5.53}, "site": "cell 4, site 112 (Ga2Zn), an O that was chosen at random, apart from its cell's others", "that_O_in_the_perfect_film": {"its_metals_(and_how_many_O_each_has)": "Ga at 1.81 Å (4 O), Ga at 1.87 Å (4 O), Zn at 1.94 Å (4 O)", "Bader_charge_e": -1.32, "electron's_potential_energy_over_the_mean_at_O_eV": -0.27, "atoms_within_3.5_Å_xyz": "O 0.00 0.00 0.00; Ga 0.70 1.52 0.69; Ga 0.31 -1.54 1.00; Zn -1.30 0.00 -1.44; O 1.99 -1.21 1.62; O 0.23 1.43 2.49; O 2.53 1.30 0.57; O -0.90 -1.36 2.43; O -0.89 1.82 -2.21; O -2.80 -1.00 -0.62; O -0.17 -3.05 0.15; O -0.84 -1.97 -2.20; O 0.01 3.19 0.36; Ga -1.22 0.38 2.99; Ga 3.28 -0.45 0.55"}, "cell's_gap_eV": {"r²SCAN": 1.89, "HSE06": 3.02, "DD-PBE0": 4.16, "HISS": 3.99, "HSE06, relaxed": 3.07}, "calculated_static_permittivity_in_the_correction": 11.9, "charges": [{"charge": "+1", "starting_structures": "28", "hydrogen_is": "H on metal", "hydrogen": [{"nearest_O_Å": 2.563, "its_metals": "Zn at 1.62 Å (3 O), Ga at 1.68 Å (4 O)", "Bader_charge_e": -0.44}], "from_the_chosen_site_Å": 0.08, "film's_change": {"furthest_move": "Zn by 1.74 Å", "move_over_0.5_Å": "2 Zn, 1 Ga and 2 O", "bonds_broken": "3 Ga–O and 1 Zn–O", "bonds_made": "3 Ga–O and 1 Zn–O"}, "atoms_within_3.5_Å_xyz": "H 0.00 0.00 0.00; Zn -0.81 -1.35 -0.38; Ga 0.65 1.55 0.16; O 0.17 1.90 -1.71; O 0.28 1.35 2.16; O 2.51 1.26 0.33; O -0.90 -1.50 2.27; O 2.20 -1.23 1.51; Ga -1.09 0.29 2.77; O 0.13 -2.99 0.29; O -2.74 -1.34 -0.55; Ga 0.82 -2.32 1.94; O -0.82 -2.32 -2.16; Ga 3.32 -0.46 0.32; O 0.15 3.37 0.39; O -2.73 0.55 1.97", "H's_wavenumbers_cm⁻¹": [1927, 700, 455], "formation_energy_eV": {"r²SCAN": 3.57, "HSE06": 3.61, "DD-PBE0": 4.09, "HISS": 4.18, "HSE06, relaxed": 3.63}, "of_which_the_images'_correction_in_r²SCAN_eV": 0.05, "a_lower_form_one_hop_away": {"hop": "from H on metal to a hydroxyl", "barrier_in_r²SCAN_eV": 1.09, "formation_energy_eV": {"r²SCAN": 3.42, "HSE06": 3.42, "DD-PBE0": 3.92, "HISS": 4.05, "HSE06, relaxed": 3.42}}, "to_add_for_a_free_energy_eV": {"for its O, against 0.2 bar of O₂": {"100 °C": -0.4}, "for its H, against 0.05 bar of H₂": {"100 °C": 0.3}, "note": "Those two gases can't be in equilibrium together. In H₂, water sets a far lower potential for O, which wasn't calculated."}}, {"charge": "0", "starting_structures": "11, of which 8 gave electrons to the conduction band", "hydrogen_is": "H on metal", "hydrogen": [{"nearest_O_Å": 2.631, "its_metals": "Ga at 1.65 Å (3 O), Ga at 1.88 Å (3 O)", "Bader_charge_e": -0.43}], "trapped_electrons": {"of_the_highest_filled_level": "Ga with 3 O has 23% (and gains 0.51 e), Zn with 3 O has 9% (and gains 0.15 e)", "closest_of_those_metals": "Ga–Zn at 3.00 Å, against 3.29 in the perfect film"}, "from_the_chosen_site_Å": 0.35, "film's_change": {"furthest_move": "Zn by 0.78 Å", "move_over_0.5_Å": "1 Zn", "bonds_broken": "1 Zn–O", "bonds_made": "1 Zn–O"}, "trapped_electrons'_Kohn–Sham_level_eV": {"r²SCAN": -0.01, "HSE06": -0.52, "DD-PBE0": -1.5, "HISS": -1.04, "HSE06, relaxed": -0.61}, "formation_energy_eV": {"r²SCAN": 5.15, "HSE06": 5.1, "DD-PBE0": 5.17, "HISS": 5.44, "HSE06, relaxed": 5.09}}, {"charge": "−1", "starting_structures": "59, of which 21 gave electrons to the conduction band, 4 trapped their charge elsewhere in the film and 5 went to another place or bonding", "hydrogen_is": "H on metal", "hydrogen": [{"nearest_O_Å": 2.601, "its_metals": "Ga at 1.57 Å (3 O), Zn at 2.23 Å (2 O)", "Bader_charge_e": -0.44}], "trapped_electrons": {"of_the_highest_filled_level": "Ga with 3 O has 24% (and gains 0.81 e), Zn with 2 O has 17% (and gains 0.43 e)", "closest_of_those_metals": "Ga–Zn at 2.41 Å, against 3.29 in the perfect film"}, "from_the_chosen_site_Å": 1.11, "film's_change": {"furthest_move": "Zn by 0.78 Å", "move_over_0.5_Å": "1 Zn", "bonds_broken": "1 Zn–O"}, "atoms_within_3.5_Å_xyz": "H 0.00 0.00 0.00; Ga -0.12 -0.84 1.32; Zn -1.72 1.37 -0.36; O -0.70 -2.42 0.66; O 1.47 -0.40 2.15; O -1.34 -1.44 -1.79; Ga -0.09 2.44 1.06; Ga 2.67 0.44 1.04; Ga -0.01 -2.63 -1.22; O 1.75 -2.27 -0.71; O 1.84 2.15 1.08; O -3.08 0.00 -0.05; O -1.39 -0.48 2.72; O 3.22 0.10 -0.63", "H's_wavenumbers_cm⁻¹": [1848, 777, 617], "trapped_electrons'_Kohn–Sham_level_eV": {"r²SCAN": -0.52, "HSE06": -1.2, "DD-PBE0": -2.21, "HISS": -1.79, "HSE06, relaxed": -1.24}, "formation_energy_eV": {"r²SCAN": 5.24, "HSE06": 4.87, "DD-PBE0": 4.47, "HISS": 4.84, "HSE06, relaxed": 4.83}, "of_which_the_images'_correction_in_r²SCAN_eV": 0.12, "to_add_for_a_free_energy_eV": {"for its O, against 0.2 bar of O₂": {"100 °C": -0.4}, "for its H, against 0.05 bar of H₂": {"100 °C": 0.32}, "note": "Those two gases can't be in equilibrium together. In H₂, water sets a far lower potential for O, which wasn't calculated."}}], "level_(+1/−1)_from_the_conduction_edge_eV": {"r²SCAN": 0.84, "HSE06": 0.63, "DD-PBE0": 0.19, "HISS": 0.33, "HSE06, relaxed": 0.6}, "that_level_with_the_lower_forms_one_hop_away_eV": {"r²SCAN": 0.91, "HSE06": 0.73, "DD-PBE0": 0.27, "HISS": 0.4, "HSE06, relaxed": 0.71}, "stable_charge_at_the_conduction_edge,_before_any_hop": {"r²SCAN": "+1", "HSE06": "+1", "DD-PBE0": "+1", "HISS": "+1", "HSE06, relaxed": "+1"}, "those_methods_agree_on_it": true, "formation_energy_of_this_site's_vacancy_with_no_H,_before_any_settling_elsewhere,_by_charge_eV": {"+2": {"r²SCAN": 4.09, "HSE06": 4.25, "DD-PBE0": 5.21, "HISS": 5.09, "HSE06, relaxed": 4.3}, "0": {"r²SCAN": 3.83, "HSE06": 3.67, "DD-PBE0": 3.75, "HISS": 4.07, "HSE06, relaxed": 3.66}}, "energy_of_filling_it_from_H₂,_for_each_H,_with_electrons_at_the_conduction_edge_eV": {"from charge 0 to +1": {"r²SCAN": -0.26, "HSE06": -0.06, "DD-PBE0": 0.34, "HISS": 0.11, "HSE06, relaxed": -0.03}, "from charge +2 to +1": {"r²SCAN": -0.52, "HSE06": -0.64, "DD-PBE0": -1.11, "HISS": -0.91, "HSE06, relaxed": -0.67}}, "repeats": [{"method": "Exact exchange with RPA correlation in our DFT code, on r²SCAN's orbitals, with a screening cutoff of 200 eV and at the same k-point and structures. The program warns of so coarse a mesh, but in one InGaZnO₄ cell a 2×2×2 one moved a level and two barriers by under 0.01 eV (about 1% of a barrier). The gap and the edge are G₀W₀'s, on r²SCAN, with a 2×2×2 mesh and a screening cutoff of 100 eV, and the images' correction is r²SCAN's.", "cell's_gap_eV": 3.56, "level_(+1/−1)_from_the_conduction_edge_eV": 0.23}], "notes": ["At charge 0, in r²SCAN and HSE06, the highest filled level lies over the conduction edge or within 0.6 eV of it, so in a larger cell the band may take its electrons.", "At charge −1, a start whose charge was trapped further off, and so doesn't count as this defect's, lay 0.7 eV lower in the search.", "At charge −1, a start in which the vacancy or its H went to another place or bonding lay 0.1 eV lower in the search."], "note_on_the_runs": "A run of rough relaxations has up to four, with the time of all and the steps of the longest.", "run_times": ["rough r²SCAN relaxations of a search, in our DFT code, 45 runs (174 atoms): 102 to 3,184 s each on 4 vCPUs (AMD EPYC, Intel Xeon).", "relaxations with a learned potential, and not DFT, 2 runs (174 atoms): 5 to 9 s each on one shared H100.", "r²SCAN relaxation and single point, in our DFT code, 3 runs (174 atoms): 191 to 490 s each on 8 vCPUs (AMD EPYC).", "single points in HSE06, DD-PBE0, HISS, with the search for lower states, in our DFT code, 3 runs (174 atoms): 43 to 144 s each on one H100.", "HSE06 relaxation and single point, in our DFT code, 3 runs (174 atoms): 28 to 65 s each on one H100.", "r²SCAN force constants by finite differences, in our DFT code, 3 runs (174 atoms): 189 to 459 s each on 8 vCPUs (AMD EPYC, Intel Xeon).", "the molecule O₂ in each method, in our DFT code (2 atoms): 68 s on one H200.", "the molecule H₂ in each method, in our DFT code (2 atoms): 68 s on one H200.", "single point with r²SCAN, then GW, in our DFT code (174 atoms): 40 s on one H100.", "single point with r²SCAN, then the RPA, in our DFT code, 2 runs (174 atoms): 88 to 92 s each on one H100.", "rough r²SCAN relaxations of a search, in our DFT code (174 atoms): 8 s on one H200.", "r²SCAN relaxation and single point, in our DFT code (174 atoms): 13 s on one H200.", "single points in HSE06, DD-PBE0, HISS, with the search for lower states, in our DFT code (174 atoms): 36 s on one H200.", "HSE06 relaxation and single point, in our DFT code (174 atoms): 19 s on one H200.", "single points in r²SCAN, HSE06, DD-PBE0, HISS, with the search for lower states, in our DFT code (174 atoms): 114 s on one H200.", "single points in HSE06, with the search for lower states, in our DFT code (174 atoms): 37 s on one H200."]}